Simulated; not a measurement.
{"formula": "TaRh6In5", "space_group": "Cmmm", "property": "electric field gradients and quadrupole couplings", "method": {"name": "r²SCAN", "program": "dft", "known_error": "In our tests on 74 crystals, 83 quadrupole couplings of various elements lay typically 10% from the measured ones, and within 25% four times in five, though small ones can be far off."}, "notes": ["The gradients are for atoms at rest. Vzz is the tensor's principal value of largest size. A coupling is the size of eQVzz/h, for the isotope's tabulated quadrupole moment Q (Stone, IAEA, INDC(NDS)-0833, 2021). A site's number counts its element's sites in the structure's order.", "Spin–orbit coupling is left out, which can move the gradients at and beside Ta and In. In our tests it moved some heavy elements' by next to nothing, and Bi's in Bi₂Se₃ by over half."], "caution": "Some of these results are doubtful; see the notes after them.", "structure": {"cell": {"a": 4.355, "b": 13.026, "c": 6.934}, "sites": [["Ta", "2a", 0, 0, 0], ["Rh", "4l", 0, 0.5, 0.2335], ["Rh", "8n", 0, 0.1625, 0.244], ["In", "2d", 0, 0, 0.5], ["In", "4i", 0, 0.3319, 0], ["In", "4j", 0, 0.3352, 0.5]], "relaxed_in": "r²SCAN", "starting_structure": "a calculated one from the Alexandria database"}, "values": {"sites": {"Ta": {"Vzz_1e21_V_per_m2": -3.62, "asymmetry": 0.65, "isotope": "181Ta", "quadrupole_coupling_size_MHz": 278, "highest_NQR_line_MHz": 56.9}, "Rh1": {"Vzz_1e21_V_per_m2": -2.14, "asymmetry": 0.05}, "Rh2": {"Vzz_1e21_V_per_m2": 4.24, "asymmetry": 0.16}, "In1": {"Vzz_1e21_V_per_m2": -7.29, "asymmetry": 0.96, "Vzz_axis": "along c", "isotope": "115In", "quadrupole_coupling_size_MHz": 136, "highest_NQR_line_MHz": 20.9}, "In2": {"Vzz_1e21_V_per_m2": -0.43, "asymmetry": 0.98, "isotope": "115In", "quadrupole_coupling_size_MHz": 8.08, "highest_NQR_line_MHz": 1.23}, "In3": {"Vzz_1e21_V_per_m2": -4.28, "asymmetry": 0.68, "Vzz_axis": "along c", "isotope": "115In", "quadrupole_coupling_size_MHz": 79.8, "highest_NQR_line_MHz": 12.8}}}, "ground_state": {"method": "r²SCAN", "program": "dft", "energy_above_hull_meV_per_atom": 3, "magnetic_order": "none"}, "notes_on_the_results": {"notes": ["At In2, a coarser mesh of k-points changes the gradient by 12%.", "By Löwdin's projections, In1's p orbital along the axis of Vzz holds 0.85 electrons, and the two across it 0.69 each on average; In2's p orbital along the axis of Vzz holds 0.74 electrons, and the two across it 0.75 each on average; In3's p orbital along the axis of Vzz holds 0.75 electrons, and the two across it 0.70 each on average. These counts move charge from anions to cations, so they compare only between sites with like neighbours, and to about 0.03 electron. In our tests an imbalance of under 0.2 electron followed the gradient poorly.", "At Ta, Rh1 and Rh2, a coarser mesh of k-points may change the gradient by up to a quarter, or by 0.04 × 10²¹ V/m² where it is small.", "Where the asymmetry is near 1, Vzz's sign and axis say little."]}, "run_times": {"this_property": ["r²SCAN single point with electric field gradients, 2 runs (12 atoms): 14 s (480 k-points) and 16 s (900 k-points) on 16 vCPUs (AMD EPYC).", "r²SCAN single point (12 atoms, 480 k-points): 18 s on 16 vCPUs (AMD EPYC).", "Together these used 13 vCPU-minutes."]}}